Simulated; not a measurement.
{"series": "on β-Si₃N₄(0001) with 6.0 NH₂ and 6.0 NH per nm²: first TaL₅ binds at N–H and loses L as HL; and in this step N₂H₄ replaces the grafted group's L with NHNH₂, releasing HL", "what_changes": "the ligand L", "about": "These values are gathered from the members' own records, and the series may have further members that aren't given here. A pair of members is compared in the methods that have both. The methods disagree on it if two put it in opposite orders, each by more than any stated margin, and it's otherwise too close to tell if one is within that margin. Signs are counted likewise. A percentage is null where the mean size is within the margin. Agreement between methods doesn't show that they're right.", "quantities": [{"quantity": "the barrier from the lowest earlier minimum on the surface to the saddle, in eV", "methods_and_checks": ["Plane-wave PAW DFT on slabs in VASP 6.6.1, with no zero-point terms. A learned potential proposed the structures, r²SCAN+rVV10 converged them, and any other method is a single point on those. This sort of step missed our check against measurements. Against 4 measured apparent activation energies, of silanes with silica's OH and of water with Al–CH₃, with zero-point terms added, r²SCAN+rVV10 was off by 0.27 eV on average (31% of their mean size), and too low in 2. On the same structures the error was 0.26 eV (30%) in HSE06-D3(BJ), 0.28 eV (33%) in rev-vdW-DF2, 0.48 eV (56%) in RPBE. Of 5 differences over 0.3 eV between those cases, r²SCAN+rVV10 had the right sign in 3, and was off by 0.45 eV (55%) on average. One reference was measured in supercritical CO₂, and one is our slope through two measured rates. No barrier of a metal precursor, or on a nitride, was checked. As a rough test of energies, one molecule's ligand exchanges in r²SCAN+rVV10 released this share of a whole cycle's measured heat, which includes the film's condensation: 72% for Al₂O₃. These checks, and any counts of repeated searches, are from calculations in our DFT code, another code. On our DFT code's structures for 81 cases, VASP's barriers and energies differed from that code's by a mean 0.016 eV in r²SCAN+rVV10 (1.4% of their mean size), by 0.009 eV or less in HSE06-D3(BJ) and RPBE (under 1%), and by 0.031 eV in rev-vdW-DF2 (3%). In the 38 quickest of 64 cases that were repeated whole, r²SCAN+rVV10's values differed by a median 0.013 eV (1%). But three of those searches ended with another path or site, and had values up to fourfold, or 1.5 eV, apart. RPBE has no dispersion term, so can put a state that dispersion binds, as it does a large adsorbed molecule, far too high. The methods' agreement is therefore also counted without it. A value “on a cluster” is a hybrid's on the slab, corrected to the named method on a cluster that is cut from it, and so isn't independent of that hybrid's."], "members": [{"member": "Cl", "note": "Its own record lists a doubt. Its largest rise ends at a product far above its lowest.", "r²SCAN+rVV10": 1.21, "HSE06-D3(BJ)": 1.27, "rev-vdW-DF2": 1.15, "RPBE": 1.37, "ωB97M-V on a cluster": 1.42}, {"member": "NMe₂", "note": "Its own record lists a doubt.", "r²SCAN+rVV10": 1.24, "HSE06-D3(BJ)": 1.42, "rev-vdW-DF2": 1.25, "RPBE": 1.49, "ωB97M-V on a cluster": 1.39}], "agreement": {"margin": 0.03, "all methods but RPBE and ωB97M-V on a cluster": {"on_each_member's_sign": {"agree": 2, "disagree": 0}, "on_each_pair's_order": {"agree": 0, "disagree": 0, "too_close_to_tell": 1}}, "all methods": {"on_each_member's_sign": {"agree": 2, "disagree": 0}, "on_each_pair's_order": {"agree": 0, "disagree": 0, "too_close_to_tell": 1}}, "HSE06-D3(BJ) against r²SCAN+rVV10": {"on_each_member's_sign": {"agree": 2, "disagree": 0}, "on_each_pair's_order": {"agree": 0, "disagree": 0, "too_close_to_tell": 1}, "mean_difference": 0.12, "mean_absolute_difference_as_percent_of_the_mean_size": 9.8, "mean_absolute_difference_in_changes_between_members_as_percent_of_their_mean_size": 400.0}, "rev-vdW-DF2 against r²SCAN+rVV10": {"on_each_member's_sign": {"agree": 2, "disagree": 0}, "on_each_pair's_order": {"agree": 0, "disagree": 0, "too_close_to_tell": 1}, "mean_difference": -0.025, "mean_absolute_difference_as_percent_of_the_mean_size": 2.9, "mean_absolute_difference_in_changes_between_members_as_percent_of_their_mean_size": 233.3}, "RPBE against r²SCAN+rVV10": {"on_each_member's_sign": {"agree": 2, "disagree": 0}, "on_each_pair's_order": {"agree": 0, "disagree": 0, "too_close_to_tell": 1}, "mean_difference": 0.205, "mean_absolute_difference_as_percent_of_the_mean_size": 16.7, "mean_absolute_difference_in_changes_between_members_as_percent_of_their_mean_size": 300.0}, "ωB97M-V on a cluster against r²SCAN+rVV10": {"on_each_member's_sign": {"agree": 2, "disagree": 0}, "on_each_pair's_order": {"agree": 0, "disagree": 0, "too_close_to_tell": 1}, "mean_difference": 0.18, "mean_absolute_difference_as_percent_of_the_mean_size": 14.7, "mean_absolute_difference_in_changes_between_members_as_percent_of_their_mean_size": 200.0}}}, {"quantity": "the largest rise on the whole way from the reactants to the products, any desorption included, in eV", "methods_and_checks": ["Plane-wave PAW DFT on slabs in VASP 6.6.1, with no zero-point terms. A learned potential proposed the structures, r²SCAN+rVV10 converged them, and any other method is a single point on those. This sort of step missed our check against measurements. Against 4 measured apparent activation energies, of silanes with silica's OH and of water with Al–CH₃, with zero-point terms added, r²SCAN+rVV10 was off by 0.27 eV on average (31% of their mean size), and too low in 2. On the same structures the error was 0.26 eV (30%) in HSE06-D3(BJ), 0.28 eV (33%) in rev-vdW-DF2, 0.48 eV (56%) in RPBE. Of 5 differences over 0.3 eV between those cases, r²SCAN+rVV10 had the right sign in 3, and was off by 0.45 eV (55%) on average. One reference was measured in supercritical CO₂, and one is our slope through two measured rates. No barrier of a metal precursor, or on a nitride, was checked. As a rough test of energies, one molecule's ligand exchanges in r²SCAN+rVV10 released this share of a whole cycle's measured heat, which includes the film's condensation: 72% for Al₂O₃. These checks, and any counts of repeated searches, are from calculations in our DFT code, another code. On our DFT code's structures for 81 cases, VASP's barriers and energies differed from that code's by a mean 0.016 eV in r²SCAN+rVV10 (1.4% of their mean size), by 0.009 eV or less in HSE06-D3(BJ) and RPBE (under 1%), and by 0.031 eV in rev-vdW-DF2 (3%). In the 38 quickest of 64 cases that were repeated whole, r²SCAN+rVV10's values differed by a median 0.013 eV (1%). But three of those searches ended with another path or site, and had values up to fourfold, or 1.5 eV, apart. RPBE has no dispersion term, so can put a state that dispersion binds, as it does a large adsorbed molecule, far too high. The methods' agreement is therefore also counted without it. A value “on a cluster” is a hybrid's on the slab, corrected to the named method on a cluster that is cut from it, and so isn't independent of that hybrid's."], "members": [{"member": "Cl", "note": "Its own record lists a doubt. Its largest rise ends at a product far above its lowest.", "r²SCAN+rVV10": 2.15, "HSE06-D3(BJ)": 2.18, "rev-vdW-DF2": 1.98, "RPBE": 1.59, "ωB97M-V on a cluster": 2.26}, {"member": "NMe₂", "note": "Its own record lists a doubt.", "r²SCAN+rVV10": 1.24, "HSE06-D3(BJ)": 1.42, "rev-vdW-DF2": 1.25, "RPBE": 1.68, "ωB97M-V on a cluster": 1.39}], "agreement": {"margin": 0.03, "all methods but RPBE and ωB97M-V on a cluster": {"on_each_member's_sign": {"agree": 2, "disagree": 0}, "on_each_pair's_order": {"agree": 1, "disagree": 0}}, "all methods": {"on_each_member's_sign": {"agree": 2, "disagree": 0}, "on_each_pair's_order": {"agree": 0, "disagree": 1}}, "HSE06-D3(BJ) against r²SCAN+rVV10": {"on_each_member's_sign": {"agree": 2, "disagree": 0}, "on_each_pair's_order": {"agree": 1, "disagree": 0}, "mean_difference": 0.105, "mean_absolute_difference_as_percent_of_the_mean_size": 6.2, "mean_absolute_difference_in_changes_between_members_as_percent_of_their_mean_size": 16.5}, "rev-vdW-DF2 against r²SCAN+rVV10": {"on_each_member's_sign": {"agree": 2, "disagree": 0}, "on_each_pair's_order": {"agree": 1, "disagree": 0}, "mean_difference": -0.08, "mean_absolute_difference_as_percent_of_the_mean_size": 5.3, "mean_absolute_difference_in_changes_between_members_as_percent_of_their_mean_size": 19.8}, "RPBE against r²SCAN+rVV10": {"on_each_member's_sign": {"agree": 2, "disagree": 0}, "on_each_pair's_order": {"agree": 0, "disagree": 1}, "mean_difference": -0.06, "mean_absolute_difference_as_percent_of_the_mean_size": 29.5, "mean_absolute_difference_in_changes_between_members_as_percent_of_their_mean_size": 109.9}, "ωB97M-V on a cluster against r²SCAN+rVV10": {"on_each_member's_sign": {"agree": 2, "disagree": 0}, "on_each_pair's_order": {"agree": 1, "disagree": 0}, "mean_difference": 0.13, "mean_absolute_difference_as_percent_of_the_mean_size": 7.7, "mean_absolute_difference_in_changes_between_members_as_percent_of_their_mean_size": 4.4}}}, {"quantity": "the saddle's energy from the gas, in eV", "methods_and_checks": ["Plane-wave PAW DFT on slabs in VASP 6.6.1, with no zero-point terms. A learned potential proposed the structures, r²SCAN+rVV10 converged them, and any other method is a single point on those. This sort of step missed our check against measurements. Against 4 measured apparent activation energies, of silanes with silica's OH and of water with Al–CH₃, with zero-point terms added, r²SCAN+rVV10 was off by 0.27 eV on average (31% of their mean size), and too low in 2. On the same structures the error was 0.26 eV (30%) in HSE06-D3(BJ), 0.28 eV (33%) in rev-vdW-DF2, 0.48 eV (56%) in RPBE. Of 5 differences over 0.3 eV between those cases, r²SCAN+rVV10 had the right sign in 3, and was off by 0.45 eV (55%) on average. One reference was measured in supercritical CO₂, and one is our slope through two measured rates. No barrier of a metal precursor, or on a nitride, was checked. As a rough test of energies, one molecule's ligand exchanges in r²SCAN+rVV10 released this share of a whole cycle's measured heat, which includes the film's condensation: 72% for Al₂O₃. These checks, and any counts of repeated searches, are from calculations in our DFT code, another code. On our DFT code's structures for 81 cases, VASP's barriers and energies differed from that code's by a mean 0.016 eV in r²SCAN+rVV10 (1.4% of their mean size), by 0.009 eV or less in HSE06-D3(BJ) and RPBE (under 1%), and by 0.031 eV in rev-vdW-DF2 (3%). In the 38 quickest of 64 cases that were repeated whole, r²SCAN+rVV10's values differed by a median 0.013 eV (1%). But three of those searches ended with another path or site, and had values up to fourfold, or 1.5 eV, apart. RPBE has no dispersion term, so can put a state that dispersion binds, as it does a large adsorbed molecule, far too high. The methods' agreement is therefore also counted without it. A value “on a cluster” is a hybrid's on the slab, corrected to the named method on a cluster that is cut from it, and so isn't independent of that hybrid's."], "members": [{"member": "Cl", "note": "Its own record lists a doubt. Its largest rise ends at a product far above its lowest.", "r²SCAN+rVV10": 0.19, "HSE06-D3(BJ)": 0.36, "rev-vdW-DF2": 0.24, "RPBE": 0.99, "ωB97M-V on a cluster": 0.43}, {"member": "NMe₂", "note": "Its own record lists a doubt.", "r²SCAN+rVV10": 0.65, "HSE06-D3(BJ)": 0.89, "rev-vdW-DF2": 0.75, "RPBE": 1.68, "ωB97M-V on a cluster": 0.87}], "agreement": {"margin": 0.03, "all methods but RPBE and ωB97M-V on a cluster": {"on_each_member's_sign": {"agree": 2, "disagree": 0}, "on_each_pair's_order": {"agree": 1, "disagree": 0}}, "all methods": {"on_each_member's_sign": {"agree": 2, "disagree": 0}, "on_each_pair's_order": {"agree": 1, "disagree": 0}}, "HSE06-D3(BJ) against r²SCAN+rVV10": {"on_each_member's_sign": {"agree": 2, "disagree": 0}, "on_each_pair's_order": {"agree": 1, "disagree": 0}, "mean_difference": 0.205, "mean_absolute_difference_as_percent_of_the_mean_size": 48.8, "mean_absolute_difference_in_changes_between_members_as_percent_of_their_mean_size": 15.2}, "rev-vdW-DF2 against r²SCAN+rVV10": {"on_each_member's_sign": {"agree": 2, "disagree": 0}, "on_each_pair's_order": {"agree": 1, "disagree": 0}, "mean_difference": 0.075, "mean_absolute_difference_as_percent_of_the_mean_size": 17.9, "mean_absolute_difference_in_changes_between_members_as_percent_of_their_mean_size": 10.9}, "RPBE against r²SCAN+rVV10": {"on_each_member's_sign": {"agree": 2, "disagree": 0}, "on_each_pair's_order": {"agree": 1, "disagree": 0}, "mean_difference": 0.915, "mean_absolute_difference_as_percent_of_the_mean_size": 217.9, "mean_absolute_difference_in_changes_between_members_as_percent_of_their_mean_size": 50.0}, "ωB97M-V on a cluster against r²SCAN+rVV10": {"on_each_member's_sign": {"agree": 2, "disagree": 0}, "on_each_pair's_order": {"agree": 1, "disagree": 0}, "mean_difference": 0.23, "mean_absolute_difference_as_percent_of_the_mean_size": 54.8, "mean_absolute_difference_in_changes_between_members_as_percent_of_their_mean_size": 4.3}}}, {"quantity": "the adsorption energy, in eV", "methods_and_checks": ["Plane-wave PAW DFT on slabs in VASP 6.6.1, with no zero-point terms. A learned potential proposed the structures, r²SCAN+rVV10 converged them, and any other method is a single point on those. This sort of step missed our check against measurements. Against 4 measured apparent activation energies, of silanes with silica's OH and of water with Al–CH₃, with zero-point terms added, r²SCAN+rVV10 was off by 0.27 eV on average (31% of their mean size), and too low in 2. On the same structures the error was 0.26 eV (30%) in HSE06-D3(BJ), 0.28 eV (33%) in rev-vdW-DF2, 0.48 eV (56%) in RPBE. Of 5 differences over 0.3 eV between those cases, r²SCAN+rVV10 had the right sign in 3, and was off by 0.45 eV (55%) on average. One reference was measured in supercritical CO₂, and one is our slope through two measured rates. No barrier of a metal precursor, or on a nitride, was checked. As a rough test of energies, one molecule's ligand exchanges in r²SCAN+rVV10 released this share of a whole cycle's measured heat, which includes the film's condensation: 72% for Al₂O₃. These checks, and any counts of repeated searches, are from calculations in our DFT code, another code. On our DFT code's structures for 81 cases, VASP's barriers and energies differed from that code's by a mean 0.016 eV in r²SCAN+rVV10 (1.4% of their mean size), by 0.009 eV or less in HSE06-D3(BJ) and RPBE (under 1%), and by 0.031 eV in rev-vdW-DF2 (3%). In the 38 quickest of 64 cases that were repeated whole, r²SCAN+rVV10's values differed by a median 0.013 eV (1%). But three of those searches ended with another path or site, and had values up to fourfold, or 1.5 eV, apart. RPBE has no dispersion term, so can put a state that dispersion binds, as it does a large adsorbed molecule, far too high. The methods' agreement is therefore also counted without it. A value “on a cluster” is a hybrid's on the slab, corrected to the named method on a cluster that is cut from it, and so isn't independent of that hybrid's."], "members": [{"member": "Cl", "note": "Its own record lists a doubt. Its largest rise ends at a product far above its lowest.", "r²SCAN+rVV10": -1.03, "HSE06-D3(BJ)": -0.91, "rev-vdW-DF2": -0.92, "RPBE": -0.37, "ωB97M-V on a cluster": -0.99}, {"member": "NMe₂", "note": "Its own record lists a doubt.", "r²SCAN+rVV10": -0.59, "HSE06-D3(BJ)": -0.53, "rev-vdW-DF2": -0.5, "RPBE": 0.19, "ωB97M-V on a cluster": -0.52}], "agreement": {"margin": 0.03, "all methods but RPBE and ωB97M-V on a cluster": {"on_each_member's_sign": {"agree": 2, "disagree": 0}, "on_each_pair's_order": {"agree": 1, "disagree": 0}}, "all methods": {"on_each_member's_sign": {"agree": 1, "disagree": 1}, "on_each_pair's_order": {"agree": 1, "disagree": 0}}, "HSE06-D3(BJ) against r²SCAN+rVV10": {"on_each_member's_sign": {"agree": 2, "disagree": 0}, "on_each_pair's_order": {"agree": 1, "disagree": 0}, "mean_difference": 0.09, "mean_absolute_difference_as_percent_of_the_mean_size": 11.1, "mean_absolute_difference_in_changes_between_members_as_percent_of_their_mean_size": 13.6}, "rev-vdW-DF2 against r²SCAN+rVV10": {"on_each_member's_sign": {"agree": 2, "disagree": 0}, "on_each_pair's_order": {"agree": 1, "disagree": 0}, "mean_difference": 0.1, "mean_absolute_difference_as_percent_of_the_mean_size": 12.3, "mean_absolute_difference_in_changes_between_members_as_percent_of_their_mean_size": 4.5}, "RPBE against r²SCAN+rVV10": {"on_each_member's_sign": {"agree": 1, "disagree": 1}, "on_each_pair's_order": {"agree": 1, "disagree": 0}, "mean_difference": 0.72, "mean_absolute_difference_as_percent_of_the_mean_size": 88.9, "mean_absolute_difference_in_changes_between_members_as_percent_of_their_mean_size": 27.3}, "ωB97M-V on a cluster against r²SCAN+rVV10": {"on_each_member's_sign": {"agree": 2, "disagree": 0}, "on_each_pair's_order": {"agree": 1, "disagree": 0}, "mean_difference": 0.055, "mean_absolute_difference_as_percent_of_the_mean_size": 6.8, "mean_absolute_difference_in_changes_between_members_as_percent_of_their_mean_size": 6.8}}}, {"quantity": "the reaction energy, in eV", "methods_and_checks": ["Plane-wave PAW DFT on slabs in VASP 6.6.1, with no zero-point terms. A learned potential proposed the structures, r²SCAN+rVV10 converged them, and any other method is a single point on those. This sort of step missed our check against measurements. Against 4 measured apparent activation energies, of silanes with silica's OH and of water with Al–CH₃, with zero-point terms added, r²SCAN+rVV10 was off by 0.27 eV on average (31% of their mean size), and too low in 2. On the same structures the error was 0.26 eV (30%) in HSE06-D3(BJ), 0.28 eV (33%) in rev-vdW-DF2, 0.48 eV (56%) in RPBE. Of 5 differences over 0.3 eV between those cases, r²SCAN+rVV10 had the right sign in 3, and was off by 0.45 eV (55%) on average. One reference was measured in supercritical CO₂, and one is our slope through two measured rates. No barrier of a metal precursor, or on a nitride, was checked. As a rough test of energies, one molecule's ligand exchanges in r²SCAN+rVV10 released this share of a whole cycle's measured heat, which includes the film's condensation: 72% for Al₂O₃. These checks, and any counts of repeated searches, are from calculations in our DFT code, another code. On our DFT code's structures for 81 cases, VASP's barriers and energies differed from that code's by a mean 0.016 eV in r²SCAN+rVV10 (1.4% of their mean size), by 0.009 eV or less in HSE06-D3(BJ) and RPBE (under 1%), and by 0.031 eV in rev-vdW-DF2 (3%). In the 38 quickest of 64 cases that were repeated whole, r²SCAN+rVV10's values differed by a median 0.013 eV (1%). But three of those searches ended with another path or site, and had values up to fourfold, or 1.5 eV, apart. RPBE has no dispersion term, so can put a state that dispersion binds, as it does a large adsorbed molecule, far too high. The methods' agreement is therefore also counted without it. A value “on a cluster” is a hybrid's on the slab, corrected to the named method on a cluster that is cut from it, and so isn't independent of that hybrid's."], "members": [{"member": "Cl", "note": "Its own record lists a doubt. Its largest rise ends at a product far above its lowest.", "r²SCAN+rVV10": 0.47, "HSE06-D3(BJ)": 0.53, "rev-vdW-DF2": 0.44, "RPBE": 0.64}, {"member": "NMe₂", "note": "Its own record lists a doubt.", "r²SCAN+rVV10": -0.39, "HSE06-D3(BJ)": -0.37, "rev-vdW-DF2": -0.39, "RPBE": -0.67}], "agreement": {"margin": 0.03, "all methods but RPBE": {"on_each_member's_sign": {"agree": 2, "disagree": 0}, "on_each_pair's_order": {"agree": 1, "disagree": 0}}, "all methods": {"on_each_member's_sign": {"agree": 2, "disagree": 0}, "on_each_pair's_order": {"agree": 1, "disagree": 0}}, "HSE06-D3(BJ) against r²SCAN+rVV10": {"on_each_member's_sign": {"agree": 2, "disagree": 0}, "on_each_pair's_order": {"agree": 1, "disagree": 0}, "mean_difference": 0.04, "mean_absolute_difference_as_percent_of_the_mean_size": 9.3, "mean_absolute_difference_in_changes_between_members_as_percent_of_their_mean_size": 4.7}, "rev-vdW-DF2 against r²SCAN+rVV10": {"on_each_member's_sign": {"agree": 2, "disagree": 0}, "on_each_pair's_order": {"agree": 1, "disagree": 0}, "mean_difference": -0.015, "mean_absolute_difference_as_percent_of_the_mean_size": 3.5, "mean_absolute_difference_in_changes_between_members_as_percent_of_their_mean_size": 3.5}, "RPBE against r²SCAN+rVV10": {"on_each_member's_sign": {"agree": 2, "disagree": 0}, "on_each_pair's_order": {"agree": 1, "disagree": 0}, "mean_difference": -0.055, "mean_absolute_difference_as_percent_of_the_mean_size": 52.3, "mean_absolute_difference_in_changes_between_members_as_percent_of_their_mean_size": 52.3}}}]}